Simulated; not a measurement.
{"formula": "MgV2O4", "space_group": "I4_1/a", "property": "Bader charges", "method": {"name": "r²SCAN+U (U = 1 eV on V), with Bader's analysis of the density", "program": "our DFT code", "known_error": "In our tests on over 100 crystals, our DFT code's and VASP's mean charges of an element differed by 0.01 e in the median, and by about 0.3 e at most, in perchlorates, where our DFT code's match a calculation with all the electrons."}, "notes": ["A Bader charge is not an oxidation state: in a salt it's usually smaller, and in an alloy it also counts how the atoms share the space.", "Our own script averages the atoms' charges, and gives any maximum of the density on a bond between two like atoms of a non-metal or metalloid to those atoms.", "The remaining notes are on the crystal's structure and ground state.", "In our tests on oxides, the gap in r²SCAN with a U missed measured ones by 0.5 eV on average, and was about as often too wide as too narrow.", "r²SCAN+U can choose the wrong magnetic order, or give one to a crystal that really has none.", "With a U, an order of the d orbitals can distort a crystal far more than it really does."], "values": {"mean_charges_e": {"Mg": 1.75, "V": 1.93, "O": -1.4}, "mean_basin_volumes_Å3": {"Mg": 5.2, "V": 7.8, "O": 13.5}}, "structure": {"origin_choice": 2, "cell": {"a": 5.991, "c": 8.342}, "sites": [["Mg", "4a", 0, 0.25, 0.125], ["V", "8d", 0, 0, 0.5], ["O", "16f", 0.0083, 0.0189, 0.7396]], "relaxed_in": "r²SCAN+U (U = 1 eV on V)", "starting_structure": "a measured one from the Crystallography Open Database"}, "ground_state": {"method": "r²SCAN+U", "program": "our DFT code", "energy_above_hull_meV_per_atom": 0, "magnetic_order": "antiferromagnetic"}, "notes_on_the_results": {"notes": ["The remaining notes are on the crystal's structure and ground state.", "The crystal's relaxation began in space group Fd-3m with 14 atoms in the primitive cell, and didn't keep that symmetry."]}, "run_times": {"this_property": ["Our DFT code, r²SCAN+U single point with Bader charges (28 atoms, 150 k-points, spin-polarised): 1.8 min on 16 vCPUs (AMD EPYC)."]}}